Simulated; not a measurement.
{"step": "CH2CCH* → CHCCH* + H*", "face": "NiSi(111)", "about": "Part of a network of reactions for the thermal atomic layer deposition of NiSi on itself. The slab was cut from the crystal at rev-vdW-DF2's lattice (a = 5.156, b = 3.364, c = 5.600 Å), and is 8.2 Å thick, with its lowest 57% of atoms held and Ni and Si outermost. In rev-vdW-DF2 it had the lowest surface energy, by only 1 to 3%, of 39 endings of 9 low-index faces that aren't polar, each in its smallest cell, at chemical potentials midway between those of the film's equilibria with its two neighbouring solids. In rev-vdW-DF2's tests of this slab with Cl, CO and an adatom, a finer k-mesh than the energies' moved an energy of adsorption by up to 0.01 eV (0.8%), a wider cell (where the site was the same) by 0.009 eV (0.7%), and more held layers by 0.03 eV (2.3%), where the percentages are of those energies' mean size.", "method": "Plane-wave PAW DFT in our DFT code. rev-vdW-DF2 made the structures and vibrations, from starts that learned potentials proposed, and r²SCAN+rVV10, optB88-vdW and RPBE are single points on those structures. optB88-vdW is close kin to rev-vdW-DF2, so their agreement shows little, and RPBE has no dispersion, so it binds large fragments too weakly. A star marks what is adsorbed. Each fragment is alone in its cell on a clean face, where a film that grows is crowded and rough. Energies are electronic, with no zero-point energy unless they say so. The slab is Ni42Si48, with its lowest 51 atoms held, in a cell of 1.16 nm² by 22.5 Å, with a dipole correction. Its k-mesh is 2×2 shifted for structures and 3×3 shifted for energies, which are extrapolated from a Gaussian smearing of 0.2 eV. Each energy had a search for lower electronic states. rev-vdW-DF2's also tested for a magnet, and the other methods have spin only where it found one. Wavenumbers are with the slab held still, so by the reduced mass the stretch of a bond to one of its atoms is too low, by up to about half where that atom is much the lighter. Reactants and products are each at their lowest found, and apart, from runs that aren't among those timed here. Atoms count as bonded within 1.22 times the sum of their covalent radii plus 0.1 Å, and hollows of different stacking aren't told apart.", "search": "The learned potential PET-MAD began 18 scans and 40 guesses with the bonds half made, and refined the lowest, which it also tried at 24 other places. Another learned potential climbed from 32 copies of the lowest tops. DFT tried 3 of the lowest paths, and a lower one may exist. Moves between sites and conformers are taken to be faster than the step. One calculator jumped between all these structures, which is the likely cause of any warning on its trajectory's energy.", "known_errors": ["Against 15 barriers of small molecules on Ru, Rh, Ir and NiAl, derived from measurements (three are those of functionals that match molecular beams, one of them RPBE), the mean absolute error was 0.41 eV (46% of the mean size) in rev-vdW-DF2, 0.50 (55%) in r²SCAN+rVV10, 0.35 (39%) in optB88-vdW and 0.16 (18%) in RPBE. On average rev-vdW-DF2 put the 7 from the gas 0.56 eV (77%) too low, the 5 splittings on the surface 0.29 eV (31%) too low and the 3 recombinations 0.28 eV (22%) too high. In rev-vdW-DF2, 29 differences between them of over 0.2 eV (0.87 on average) were 58% off, and 86% had the right sign. So rev-vdW-DF2 missed our pass mark (0.2 eV and 25%, with differences under 50% off and 85% right in sign). RPBE met it. Trends between faces are barely tested. No measured case had a halogen, a precursor or a large ligand, or was on Mo or a silicide.", "A random 162 steps were searched again on PET-MAD alone, about three times as hard and from another seed. In rev-vdW-DF2 its top was over 0.1 eV lower (about 14% of a typical barrier) in 24, and that much higher in 11. Only 10 of the lower ones were converged saddles that lead to the products, and those were at most 0.5 eV lower.", "As a test of the program alone, VASP made r²SCAN+rVV10 single points on the same structures for 1099 steps of smaller fragments without spin. Its barriers differed from our DFT code's by a mean 0.004 eV (0.6% of their mean size), and by at most 0.03."], "outcome": "The top is a saddle that was converged on DFT's forces, with a negative curvature along its mode. DFT relaxations from its two sides gave the structures before and after it. Those could stop at 0.05 eV/Å, so either may be a shelf and no true minimum.", "top_above_the_reactants_eV": {"rev-vdW-DF2": 1.24, "r²SCAN+rVV10": 1.22, "optB88-vdW": 1.28, "RPBE": 1.37, "range": "0.15 eV, 12% of their mean size (0.06 eV without RPBE)"}, "reaction_energy_eV": {"rev-vdW-DF2": -0.11, "r²SCAN+rVV10": -0.23, "optB88-vdW": -0.09, "RPBE": 0.05, "range": "0.28 eV, 233% of their mean size (0.14 eV without RPBE)", "signs": "differ, but only by RPBE's"}, "rates": {"about": "By transition-state theory, at kT/h over the highest in free energy of the top and the two sides, with no tunnelling, diffusion or count of equivalent paths. Where two fragments meet, a constant is per site, and is to be multiplied by both coverages. The adsorbate's atoms vibrate harmonically on a rigid slab, with imaginary modes and those under 50 cm⁻¹ raised to that, which understates the entropy of what is loosely bound.", "°C": [200, 300, 400], "forward": {"rev-vdW-DF2_zero_point_change_to_the_top_eV": -0.18, "rev-vdW-DF2_prefactor_over_the_top_at_300_°C_per_s": "4.7e+12", "log10_rate_constant_per_s": {"rev-vdW-DF2": [1.3, 3.3, 4.7], "r²SCAN+rVV10": [1.5, 3.5, 4.9], "optB88-vdW": [0.8, 2.9, 4.4], "RPBE": [-0.1, 2.2, 3.8], "range": [1.6, 1.3, 1.1], "range_without_RPBE": [0.7, 0.6, 0.5]}}, "backward": {"rev-vdW-DF2_zero_point_change_to_the_top_eV": -0.07, "rev-vdW-DF2_prefactor_over_the_top_at_300_°C_per_s": "9.0e+12", "log10_rate_constant_per_s": {"rev-vdW-DF2": [-0.8, 1.7, 3.4], "r²SCAN+rVV10": [-1.8, 0.8, 2.6], "optB88-vdW": [-1.0, 1.5, 3.2], "RPBE": [-0.5, 1.9, 3.6], "range": [1.3, 1.1, 1.0], "range_without_RPBE": [1.0, 0.9, 0.8]}}}, "in_rev-vdW-DF2": {"apart": {"CH2CCH*": "C to 2 Si; C to 1 Ni and 1 Si; C to 1 Ni", "CHCCH*": "C to 1 Ni and 1 Si (×2); C to 2 Si", "H*": "H to 1 Si"}, "along_the_path": {"before": {"eV_against_the_top_on_the_structures_mesh": -0.93, "parting_C4–H5_Å": 1.11, "bonded": "C to 1 Ni and 1 Si (×2); C to 1 Si"}, "top": {"eV_against_the_top_on_the_structures_mesh": 0.0, "parting_C4–H5_Å": 1.67, "bonded": "C to 1 Ni and 1 Si (×3); H to 1 Si"}, "after": {"eV_against_the_top_on_the_structures_mesh": -0.58, "parting_C4–H5_Å": 3.04, "bonded": "C to 1 Ni and 1 Si (×3); H to 1 Si"}}, "at_the_top": {"bonds_to_the_slab_Å": {"C1–Si(s)": [1.88], "C1–Ni(s)": [2.07], "C3–Si(s)": [1.91], "C3–Ni(s)": [2.0], "C4–Si(s)": [1.92], "C4–Ni(s)": [2.33], "H5–Si(s)": [1.66]}, "own_bonds_Å": {"C1–H2": 1.09, "C1–C3": 1.45, "C3–C4": 1.46, "C4–H6": 1.1}, "bader_charge_e": -2.42, "bader_charges_e": {"C1": -0.8, "H2": 0.06, "C3": -0.71, "C4": -0.68, "H5": -0.35, "H6": 0.05}, "work_function_eV": {"clean": 4.92, "with_it": 4.53}, "d_band_centre_of_the_bonded_atoms_when_clean_eV": -2.02, "largest_move_of_a_slab_atom_Å": 0.45, "wavenumbers_cm-1": "988i 290 343 403 428 543 554 656 726 792 834 1048 1058 1162 1174 1299 2945 3051", "structure_Å": "C1 0.00 0.00 1.36; H2 -0.46 -0.37 2.29; C3 1.26 -0.50 0.86; C4 1.63 -1.88 1.14; H5 3.30 -1.96 1.21; H6 1.31 -2.25 2.13; Ni(s) -0.21 -1.35 -0.19; Si(s) -0.64 1.07 -0.05; Si(s) 2.02 0.64 -0.47; Si(s) 1.43 -3.22 -0.22; Si(s) 4.47 -2.13 0.03"}}, "run_times": ["a search for a fragment's poses with the learned potential PET-MAD (96 atoms): 546 s on 16 vCPUs (AMD EPYC).", "a search for a step's saddles with the learned potential PET-MAD (96 atoms): 1,033 s on 16 vCPUs (AMD EPYC).", "rev-vdW-DF2 search for a saddle and its ends in our DFT code, with the learned potential PET-MAD choosing the steps, 2 runs (96 atoms): 391 to 778 s each on 16 vCPUs (AMD EPYC).", "rev-vdW-DF2 relaxation of a slab in our DFT code (90 atoms): 40 s on 16 vCPUs (AMD EPYC).", "rev-vdW-DF2 single point on a slab in our DFT code, with a search for lower electronic states, 3 runs (90 to 96 atoms): 17 to 251 s each on 16 vCPUs (AMD EPYC).", "r²SCAN+rVV10 single point on a slab in our DFT code, with a search for lower electronic states, 2 runs (90 to 96 atoms): 106 to 115 s each on 16 vCPUs (AMD EPYC).", "optB88-vdW single point on a slab in our DFT code, with a search for lower electronic states, 2 runs (90 to 96 atoms): 37 to 43 s each on 16 vCPUs (AMD EPYC).", "RPBE single point on a slab in our DFT code, with a search for lower electronic states, 2 runs (90 to 96 atoms): 27 to 31 s each on 16 vCPUs (AMD EPYC).", "searches for saddles and their ends with a learned potential, and not DFT (96 atoms): 21 s on one shared H100.", "rev-vdW-DF2 force constants of an adsorbate by finite differences in our DFT code (96 atoms): 438 s on 16 vCPUs (AMD EPYC)."]}